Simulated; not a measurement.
{"formula": "MgCuSn2P4", "space_group": "I-4", "property": "plasma frequency and Fermi velocity", "method": {"name": "r²SCAN", "program": "The DFT code and BoltzTraP2 26.3.1", "known_error": "In our tests on 28 metals, its plasma frequencies missed the measured ones by 13% in the median and were mostly too high, most of all in the magnets Fe and FeSn, at 1.7 and 2.6 times the measured."}, "notes": ["BoltzTraP2 interpolated the bands from 150 irreducible k-points. The sums over the Fermi surface are at 300 K, without spin–orbit coupling. The plasma frequency is Drude's, unscreened. All electrons are taken to have one mean free path λ, which isn't calculated. Correlations that make electrons heavier are left out.", "The remaining notes are on the crystal's structure and ground state.", "r²SCAN puts grey tin, the reference for Sn, about 0.1 eV per atom too far below white tin, the metal (against the real difference in Mehl et al., arXiv:2010.07168). So a metal's formation energy can be about 0.1 eV too high for each Sn atom, as our fit to measured intermetallics also finds, with a wide scatter. That changes its energy above the hull only where elemental Sn is a competing phase."], "structure": {"cell": {"a": 5.692, "c": 11.374}, "sites": [["Mg", "2a", 0, 0, 0], ["Cu", "2c", 0, 0.5, 0.25], ["Sn", "2b", 0, 0, 0.5], ["Sn", "2d", 0, 0.5, 0.75], ["P", "8g", 0.2311, 0.269, 0.1333]], "relaxed_in": "r²SCAN", "starting_structure": "a calculated one from the Open Quantum Materials Database"}, "values": {"plasma_frequency_eV": 3.13, "rms_fermi_velocity_1e5_m_per_s": 4.47, "resistivity_times_mean_free_path_1e-16_ohm_m2": 23.5, "lowest_plasma_frequency_eV": 3.03, "highest_plasma_frequency_eV": 3.18, "resistivity_times_mean_free_path_along_best_axis_1e-16_ohm_m2": 22.7, "resistivity_times_mean_free_path_along_worst_axis_1e-16_ohm_m2": 25.1}, "ground_state": {"method": "r²SCAN", "program": "dft", "energy_above_hull_meV_per_atom": 90, "magnetic_order": "none"}, "notes_on_the_results": {"notes": ["The plasma frequency is 3.18 eV in the ab plane and 3.03 along c, with a root mean square of 3.13. On their own k-mesh, these sums have 0.43 states per eV and atom at the Fermi level.", "The resistivity times λ is 22.7 × 10⁻¹⁶ Ω m² in the ab plane and 25.1 along c, with a harmonic mean of 23.5."]}, "run_times": {"this_property": ["r²SCAN single point with band energies (8 atoms, 245 k-points, bands at 67 k-points): 40 s on 4 vCPUs (Intel Xeon).", "r²SCAN single point with band energies, 2 runs (8 atoms, 245 k-points): 8 s (bands at 150 k-points) and 27 s (bands at 320 k-points) on 16 vCPUs.", "BoltzTraP2, band interpolation and Boltzmann transport, 2 runs (8 atoms, 3 bands): 4 s (67 irreducible k-points) and 4 s (150 irreducible k-points) on 4 vCPUs (AMD EPYC).", "Together these used 13 vCPU-minutes."]}}